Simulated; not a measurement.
{"step": "CoCp(CO)2* → Co(cyclo[CCHCHCHCH])(CO)2* + H*", "covered_by": "CH3*, 8 in the cell, or 5.4 a nm²", "abbreviations": {"Cp": "cyclopentadienyl, C5H5"}, "face": "CoSi₂(111)", "about": "Part of a network of reactions for the thermal atomic layer deposition of CoSi2 on itself. The slab was cut from the crystal at rev-vdW-DF2's lattice (a = 5.349 Å), and is 10.7 Å thick, with its lowest 50% of atoms held and Si outermost. In rev-vdW-DF2 it had the lowest surface energy of 18 endings of 9 low-index faces that aren't polar, each in its smallest cell, at chemical potentials midway between those of the film's equilibria with its two neighbouring solids. In rev-vdW-DF2's tests of this slab with Cl, CO and an adatom, a finer k-mesh than the energies' moved an energy of adsorption by up to 0.02 eV (1.6%), a wider cell (where the site was the same) by 0.01 eV (1.2%), and more held layers by 0.09 eV (7.5%), where the percentages are of those energies' mean size.", "method": "Plane-wave PAW DFT in our DFT code. rev-vdW-DF2 made the structures and vibrations, from starts that learned potentials proposed, and r²SCAN+rVV10, optB88-vdW and RPBE are single points on those structures. optB88-vdW is close kin to rev-vdW-DF2, so their agreement shows little. RPBE has no dispersion, so it binds large fragments too weakly, to the slab and to each other. A star marks what is adsorbed. Energies are electronic, with no zero-point energy unless they say so. PET-MAD ran with D3 dispersion. The slab is Co48Si96, with its lowest 72 atoms held, in a cell of 1.49 nm² by 30 Å, with a dipole correction. Its k-mesh is 2×2 shifted for structures and 3×3 shifted for energies, which are extrapolated from a Gaussian smearing of 0.2 eV. Each energy had a search for lower electronic states. rev-vdW-DF2's also tested for a magnet, and the other methods have spin only where it found one. In a bond or a structure the slab's atoms are marked (s) and the layer's (l), and z is from the slab's highest atom under the layer alone. Atoms count as bonded within 1.22 times the sum of their covalent radii plus 0.1 Å, and hollows of different stacking aren't told apart. Wavenumbers are with the slab held still, so by the reduced mass the stretch of a bond to one of its atoms is too low, by up to about half where that atom is much the lighter. The layer is held still too, so the stretch of a heavy atom's bond to one of its light atoms can be several times too low. The layer's copies are spectators, and whatever the equation names is added to them. Every structure has that same count, which stay whole on the slab but are arranged anew, and its energy is taken against the layer alone, as its own search arranged it, which needn't be the lowest way. What is added can squeeze the spectators into the rest of a small cell, which can cost more than on a wide face at this coverage. Only a metal atom that is added, bare or in a complex, may bond to spectators, and not if one of its ligands is their like. Any other bond to one counts as another species, and so as another step. Whether such a layer would form, or last at a process's temperature, isn't tested here. Each reactant and product is at its lowest found, in a cell of its own with the whole layer. But CoCp(CO)2* was sought by landing the free molecule, so a lower form may lie behind a barrier. A path may pass through such a form, and the values still count from the given one.", "the_layer_alone_in_rev-vdW-DF2": {"copies_by_their_bonds": {"C to 1 Si": 8}, "it_rebuilds_the_face": "It moves atoms of the slab by up to about 0.9 Å."}, "search": "The learned potential PET-MAD began 18 scans and 40 guesses with the bonds half made, tried tops in 112 further arrangements of the spectators, and refined the lowest. DFT tried 2 of its lowest paths, and a lower one may exist. Moves between sites, of the spectators too, are taken to be faster than the step.", "known_errors": ["Against 15 barriers of small molecules on Ru, Rh, Ir and NiAl, derived from measurements (three are those of functionals that match molecular beams, one of them RPBE), the mean absolute error was 0.41 eV (46% of the mean size) in rev-vdW-DF2, 0.50 (55%) in r²SCAN+rVV10, 0.35 (39%) in optB88-vdW and 0.16 (18%) in RPBE. On average rev-vdW-DF2 put the 7 from the gas 0.56 eV (77%) too low, the 5 splittings on the surface 0.29 eV (31%) too low and the 3 recombinations 0.28 eV (22%) too high. In rev-vdW-DF2, 29 differences between them of over 0.2 eV (0.87 on average) were 58% off, and 86% had the right sign. So rev-vdW-DF2 missed our pass mark (0.2 eV and 25%, with differences under 50% off and 85% right in sign). RPBE met it. Trends between faces are barely tested. No measured case had a halogen, a precursor or a large ligand, or was on Mo or a silicide.", "In all 26 whole reactions that were checked against tabulated enthalpies (of metal halides, carbonyls and RuO₄), all four methods put the way from the gaseous precursor to the film too far uphill, by a mean 1.6 to 1.9 eV a molecule (47% to 57% of the mean size). Their spread doesn't show this error, and how it's shared among the steps is unknown.", "That check is of clean faces. Among spectators only two values were checked, water's binding among O on Ru and CO's barrier to burning among O on Rh (with 0.44 of a layer, against the measured 0.5), and the mean absolute error was 0.18 eV (20% of the mean size) in rev-vdW-DF2, 0.33 (37%) in r²SCAN+rVV10, 0.18 (21%) in optB88-vdW and 0.27 (30%) in RPBE. These are too few for a pass.", "A lower arrangement may exist. A fragment that is no step's reactant has seldom had such a start.", "Of 161 random states and tops on covered faces, a search twice as long from another seed found one lower by over 0.1 eV for 29 (18%), by 1.12 eV at most, and only a higher one for 25. It found one for 1 of the 2 that had none.", "In 14 random cases with no spin in the narrower cells, VASP's r²SCAN+rVV10 gave the saddles' heights over their two ends within 0.008 eV of this program's on average (1.0% of their mean size), and 0.04 eV at worst."], "outcome": "The top is a saddle that was converged on DFT's forces, with a negative curvature along its mode. DFT relaxations from its two sides gave the structures before and after it. Those could stop at 0.05 eV/Å, so either may be a shelf and no true minimum.", "top_above_the_reactants_eV": {"covered": {"rev-vdW-DF2": 0.94, "r²SCAN+rVV10": 1.05, "optB88-vdW": 0.93, "RPBE": 0.84, "range": "0.21 eV, 22% of their mean size (0.12 eV without RPBE)"}, "clean": {"rev-vdW-DF2": 0.79, "r²SCAN+rVV10": 0.64, "optB88-vdW": 0.96, "RPBE": 1.02}}, "top_above_the_free_molecule_eV": {"covered": {"rev-vdW-DF2": -0.26, "r²SCAN+rVV10": -0.2, "optB88-vdW": -0.4, "RPBE": 1.7, "range": "2.10 eV, 328% of their mean size (0.20 eV without RPBE)", "signs": "differ, but only by RPBE's"}, "clean": {"rev-vdW-DF2": -0.53, "r²SCAN+rVV10": -0.98, "optB88-vdW": -0.36, "RPBE": 1.07}}, "rise_of_the_top_from_the_clean_face_eV": {"rev-vdW-DF2": 0.28, "r²SCAN+rVV10": 0.78, "optB88-vdW": -0.03, "RPBE": 0.62, "range": "0.81 eV, 189% of their mean size (0.81 eV without RPBE)", "signs": "too near zero to tell"}, "entrance": "PET-MAD pressed the molecule through the layer onto the slab and lifted it off in several ways, and DFT relaxed only the highest point of the lowest one or two, with the height of its centre held and springs that keep its bonds from stretching far, which can raise it. A point whose layer then moved by over 0.8 Å is passed over, so the easiest way in may be lower. It lay 3.3 Å from the slab, and at -0.33 eV against the free molecule in rev-vdW-DF2. So no clear barrier over the gas was seen, but the potential may hide one further in. The layer moved by up to 0.6 Å in that relaxation, so a point further in may lie higher.", "rates": {"about": "By transition-state theory, at kT/h over the highest in free energy of the top and the two sides, with no tunnelling, diffusion or count of equivalent paths. Where two fragments meet, a constant is per site, and is to be multiplied by both coverages. The adsorbate's atoms vibrate harmonically on a rigid slab, with imaginary modes and those under 50 cm⁻¹ raised to that, which understates the entropy of what is loosely bound. They leave out the layer's own vibrations and the entropy of its arrangements. The products apart have no energy here, so no rise to them is counted.", "°C": [200, 300, 400], "forward": {"rev-vdW-DF2_zero_point_change_to_the_top_eV": -0.2, "rev-vdW-DF2_prefactor_over_the_top_at_300_°C_per_s": "2.8e+14", "log10_rate_constant_per_s": {"rev-vdW-DF2": [6.4, 7.9, 9.0], "r²SCAN+rVV10": [5.2, 7.0, 8.2], "optB88-vdW": [6.5, 8.0, 9.1], "RPBE": [7.5, 8.9, 9.8], "range": [2.3, 1.9, 1.6], "range_without_RPBE": [1.3, 1.0, 0.9]}}, "from_the_gas": {"about": "Of an ideal gas that is trapped at every collision, and then either leaves or takes this step, on 15 sites a nm². It assumes a free way to where the path begins, which may be a ready hole in the layer, so the real chance may be orders of magnitude lower.", "collisions_per_site_and_s_at_10_Pa": [6000.0, 5500.0, 5000.0], "log10_chance_per_collision_if_the_way_in_is_free": {"rev-vdW-DF2": [-0.9, -1.5, -1.9], "r²SCAN+rVV10": [-1.5, -2.0, -2.3], "optB88-vdW": [-0.1, -0.4, -0.9], "RPBE": [-21.7, -18.7, -16.5], "range": [21.6, 18.3, 15.6], "range_without_RPBE": [1.4, 1.6, 1.4]}}}, "in_rev-vdW-DF2": {"apart": {"CoCp(CO)2*": "Co to 1 Co and 1 Si; C to 1 Si; C to 1 Co and 1 Si; O to 1 Si"}, "along_the_path": {"before": {"eV_against_the_top_on_the_structures_mesh": -0.82, "parting_C4–H5_Å": 1.1, "bonded": "Co to 1 Co and 2 Si; C to 1 Si (×2)"}, "top": {"eV_against_the_top_on_the_structures_mesh": 0.0, "parting_C4–H5_Å": 1.48, "bonded": "Co to 1 Co and 2 Si; C to 1 Si; H to 1 Co"}, "after": {"eV_against_the_top_on_the_structures_mesh": -0.69, "parting_C4–H5_Å": 2.87, "bonded": "Co to 1 Co and 3 Si; C to 1 Si (×2); H to 1 Co and 1 Si"}}, "at_the_top": {"bonds_to_the_slab_Å": {"Co1–Si(s)": [2.42, 2.45], "Co1–Co(s)": [2.56], "C4–Si(s)": [1.88], "H5–Co(s)": [1.77]}, "own_bonds_Å": {"C2–C4": 1.43, "Co1–C6": 2.21, "C4–C6": 1.49, "C6–C8": 1.42, "C2–C10": 1.41, "C8–C10": 1.4, "Co1–C12": 1.74, "C12–O13": 1.17, "Co1–C14": 1.74, "C14–O15": 1.16}, "bader_charge_e": -1.08, "bader_charges_e": {"Co1": 0.36, "C2": -0.05, "C4": -0.75, "C6": -0.14, "C8": -0.04, "C10": -0.03, "C12": 0.81, "O13": -1.14, "C14": 0.85, "O15": -1.13}, "work_function_eV": {"the_layer_alone": 4.21, "with_it": 4.57}, "wavenumbers_cm-1": "1096i 62 70 88 91 96 106 126 139 173 185 208 224 304 340 417 479 528 541 565 566 597 728 768 800 819 838 860 891 980 1038 1059 1070 1107 1173 1270 1308 1405 1427 1906 1944 3023 3109 3126 3201", "to_the_nearest_spectators_Å": ["O13–H(l) 2.33", "H3–C(l) 2.44", "C2–H(l) 2.45"], "structure_Å": "Co1 0.00 0.00 1.47; C2 1.45 -2.96 2.90; H3 1.12 -3.99 2.84; C4 1.65 -2.10 1.78; H5 2.82 -2.29 0.89; C6 1.89 -0.75 2.34; H7 2.56 -0.04 1.84; C8 1.90 -0.89 3.76; H9 2.13 -0.09 4.46; C10 1.61 -2.22 4.08; H11 1.50 -2.62 5.09; C12 0.39 1.47 2.31; O13 0.66 2.29 3.10; C14 -1.15 -0.73 2.56; O15 -1.88 -1.10 3.38; Co(s) 0.17 -0.43 -1.05; Si(s) 1.14 1.49 -0.06; Si(s) -1.93 -0.33 0.00; Si(s) 1.10 -2.28 -0.02; Co(s) 3.42 -2.28 -0.77; H(l) 1.49 4.32 2.29; C(l) 1.16 -6.23 1.88; H(l) 3.56 -4.05 2.33"}}, "notes": ["The two faces' tops are bound in unlike ways, so their difference includes a change of path.", "In RPBE the reactant lies above the free molecule at this structure, so barriers and rates from that state mean little there."], "doubts": ["Some of these results are doubtful; see the notes after them."], "notes_on_the_results": {"doubts": ["CoCp(CO)2*, with the layer, moves an atom of the slab by about 0.92 Å, so it doesn't simply lie on the face as that was cut.", "The top, with the layer, moves an atom of the slab by about 0.93 Å, so it doesn't simply lie on the face as that was cut."]}, "run_times": ["a search for a fragment's layers with the learned potential PET-MAD (224 atoms): 6,232 s on 16 vCPUs (AMD EPYC).", "anneals by molecular dynamics, and relaxations with a learned potential, and not DFT (176 atoms): 115 s on one shared H100.", "relaxations with a learned potential, and not DFT (176 atoms): 1 s on one shared H100.", "rev-vdW-DF2 relaxation of a slab in our DFT code, 4 runs (176 atoms): 101 to 606 s each on 16 vCPUs (AMD EPYC, Intel Xeon).", "rev-vdW-DF2 single point on a slab in our DFT code, with a search for lower electronic states, 4 runs (176 to 191 atoms): 54 to 2,717 s each on 16 vCPUs (AMD EPYC, Intel Xeon).", "a search for a fragment's poses with the learned potential PET-MAD (159 atoms): 2,742 s on 16 vCPUs (AMD EPYC).", "a search for a step's saddles with the learned potential PET-MAD, 2 runs (159 to 191 atoms): 2,851 to 4,614 s each on 16 vCPUs (AMD EPYC, Intel Xeon).", "a search for a fragment's poses among spectators with the learned potential PET-MAD (191 atoms): 4,740 s on 16 vCPUs (AMD EPYC).", "rev-vdW-DF2 search for a saddle and its ends in our DFT code, with the learned potential PET-MAD choosing the steps (191 atoms): 5,751 s on 16 vCPUs (Intel Xeon).", "r²SCAN+rVV10 single point on a slab in our DFT code, with a search for lower electronic states, 2 runs (176 to 191 atoms): 305 to 374 s each on 16 vCPUs (AMD EPYC).", "optB88-vdW single point on a slab in our DFT code, with a search for lower electronic states, 2 runs (176 to 191 atoms): 115 to 122 s each on 16 vCPUs (AMD EPYC).", "RPBE single point on a slab in our DFT code, with a search for lower electronic states, 2 runs (176 to 191 atoms): 73 to 102 s each on 16 vCPUs (AMD EPYC, Intel Xeon).", "rev-vdW-DF2 force constants of an adsorbate by finite differences in our DFT code, 3 runs (191 atoms): 1,038 to 3,075 s each on 16 vCPUs (AMD EPYC, Intel Xeon)."]}